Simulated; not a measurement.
{"formula": "Co3PtAl4", "space_group": "P4/mmm", "property": "electric field gradients and quadrupole couplings", "method": {"name": "r²SCAN", "program": "dft", "known_error": "These runs use the DFT code's usual PAW data, as the ground state did."}, "notes": ["The gradients are for atoms at rest. Vzz is the tensor's principal value of largest size. A coupling is the size of eQVzz/h, for the isotope's tabulated quadrupole moment Q (Stone, IAEA, INDC(NDS)-0833, 2021). A site's number counts its element's sites in the structure's order.", "Spin–orbit coupling is left out, which can move the gradients at and beside Pt. In our tests it moved some heavy elements' by next to nothing, and Bi's in Bi₂Se₃ by over half.", "We haven't compared a gradient at Pt with measurement, so the known error doesn't cover it.", "The gradients are those of the magnetic state, whose order, uneven filling of the orbitals or slight distortion can give a site a gradient or an asymmetry that the structure's symmetry forbids. Where it makes a site's atoms differ, the largest is given. An NQR line leaves out the hyperfine field of that order, which would split it.", "The remaining notes are on the crystal's structure and ground state.", "r²SCAN puts the magnetic metals Cr, Fe and Co too low in energy beside many of their compounds, so one that has been made can seem unstable, most of all where that element is among its competing phases.", "r²SCAN can give a metal moments that are too large, or that the real one lacks, and can choose the wrong order."], "caution": "Some of these results are doubtful; see the notes after them.", "structure": {"cell": {"a": 2.889, "c": 11.72}, "sites": [["Pt", "1a", 0, 0, 0], ["Co", "1b", 0, 0, 0.5], ["Co", "2g", 0, 0, 0.2572], ["Al", "2h", 0.5, 0.5, 0.1429], ["Al", "2h", 0.5, 0.5, 0.3806]], "relaxed_in": "r²SCAN", "starting_structure": "a guess, made by putting other elements into a known structure and scaling its cell"}, "values": {"sites": {"Pt": {"Vzz_1e21_V_per_m2": 2.57, "asymmetry": 0.59, "Vzz_axis": "at right angles to c (towards a neighbouring Pt)"}, "Co1": {"Vzz_1e21_V_per_m2": 1.44, "asymmetry": 0.23, "isotope": "59Co", "quadrupole_coupling_size_MHz": 14.6, "highest_NQR_line_MHz": 3.12}, "Co2": {"Vzz_1e21_V_per_m2": -2.1, "asymmetry": 0.15, "isotope": "59Co", "quadrupole_coupling_size_MHz": 21.3, "highest_NQR_line_MHz": 4.56}, "Al1": {"Vzz_1e21_V_per_m2": -0.16, "asymmetry": 0.83, "isotope": "27Al", "quadrupole_coupling_size_MHz": 0.571, "highest_NQR_line_MHz": 0.156}, "Al2": {"Vzz_1e21_V_per_m2": 0.16, "asymmetry": 0.52, "isotope": "27Al", "quadrupole_coupling_size_MHz": 0.574, "highest_NQR_line_MHz": 0.164}}}, "ground_state": {"method": "r²SCAN", "program": "dft", "energy_above_hull_meV_per_atom": 33, "magnetic_order": "antiferromagnetic"}, "notes_on_the_results": {"notes": ["At Pt, a coarser mesh of k-points changes the gradient by 13%.", "By Löwdin's projections in the DFT code, Pt's d orbitals hold 9.05 electrons, and dxy + dx²−y² − (dxz + dyz)/2 − dz² is −0.06, with z along the axis of Vzz. These counts move charge from anions to cations, so they compare only between sites with like neighbours, and to about 0.03 electron. A positive imbalance makes Vzz more positive, but uneven p orbitals, which aren't counted, often outweigh it.", "The gradient at Pt is what is left of large parts that cancel.", "At Co1, Co2, Al1 and Al2, a coarser mesh of k-points may change the gradient by up to a quarter, or by 0.04 × 10²¹ V/m² where it is small.", "Where the asymmetry is near 1, Vzz's sign and axis say little.", "The remaining notes are on the crystal's structure and ground state.", "In its magnetic order, a distortion strains the crystal by up to 2.1%, which is averaged out in the structure that is given."]}, "run_times": {"this_property": ["r²SCAN single point with electric field gradients (16 atoms, 960 k-points, spin-polarised): 35 s on 16 vCPUs (Intel Xeon).", "r²SCAN single point with electric field gradients on a coarser k-mesh as a check (16 atoms, 432 k-points, spin-polarised): 2.6 min on 4 vCPUs (Intel Xeon).", "r²SCAN single point (16 atoms, 432 k-points, spin-polarised): 28 s on 16 vCPUs (AMD EPYC).", "Together these used 27 vCPU-minutes."]}}